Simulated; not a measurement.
{"series": "Ions by the loss of Me from MMeBr2, in the gas", "what_changes": "the central atom, M", "about": "These values are gathered from the members' own records, and the series may have further members that aren't given here. A pair of members is compared in the methods that have both. The methods disagree on it if two put it in opposite orders, each by more than any stated margin, and it's otherwise too close to tell if one is within that margin. Signs are counted likewise. A percentage is null where the mean size is within the margin. Agreement between methods doesn't show that they're right.", "quantities": [{"quantity": "the threshold at 0 K of dissociative attachment, with the electron on what is lost, in eV", "methods_and_checks": ["A threshold is the least energy that an electron has to bring for the parts at rest, with no barrier or resonance calculated, and a negative one means that the step gives out energy. Single points in PySCF, in a triple-zeta basis with diffuse functions (quadruple zeta for CCSD(T)), on ωB97X-D3(BJ) structures, with a shared spin–orbit shift and, unless the value is vertical, zero-point energy. A member may never have been made. Each ion has the lowest form that any start reached. Other isomers weren't searched for, and may lie lower. Thresholds of attachment aren't checked against measurements."], "members": [{"member": "e⁻ + BMeBr2 → BBr2 + CH3⁻", "ωB97M-V": 4.52, "PBE0-D3(BJ)": 4.44, "r²SCAN-D4": 4.25, "B2GP-PLYP-D3(BJ)": 4.44, "CCSD(T)": 4.38}, {"member": "e⁻ + AlMeBr2 → AlBr2 + CH3⁻", "ωB97M-V": 3.53, "PBE0-D3(BJ)": 3.43, "r²SCAN-D4": 3.34, "B2GP-PLYP-D3(BJ)": 3.46, "CCSD(T)": 3.46}, {"member": "e⁻ + GaMeBr2 → GaBr2 + CH3⁻", "ωB97M-V": 3.05, "PBE0-D3(BJ)": 3.08, "r²SCAN-D4": 2.99, "B2GP-PLYP-D3(BJ)": 3.11, "CCSD(T)": 3.1}, {"member": "e⁻ + InMeBr2 → InBr2 + CH3⁻", "ωB97M-V": 2.58, "PBE0-D3(BJ)": 2.57, "r²SCAN-D4": 2.46, "B2GP-PLYP-D3(BJ)": 2.57, "CCSD(T)": 2.57}, {"member": "e⁻ + SiMeBr2 → SiBr2 + CH3⁻", "ωB97M-V": 1.89, "PBE0-D3(BJ)": 2.25, "r²SCAN-D4": 2.25, "B2GP-PLYP-D3(BJ)": 2.09, "CCSD(T)": 1.96}, {"member": "e⁻ + GeMeBr2 → GeBr2 + CH3⁻", "ωB97M-V": 1.23, "PBE0-D3(BJ)": 1.43, "r²SCAN-D4": 1.41, "B2GP-PLYP-D3(BJ)": 1.34, "CCSD(T)": 1.25}, {"member": "e⁻ + SnMeBr2 → SnBr2 + CH3⁻", "ωB97M-V": 0.98, "PBE0-D3(BJ)": 1.11, "r²SCAN-D4": 1.08, "B2GP-PLYP-D3(BJ)": 0.95, "CCSD(T)": 0.92}], "agreement": {"margin": 0.05, "all methods": {"on_each_member's_sign": {"agree": 7, "disagree": 0}, "on_each_pair's_order": {"agree": 21, "disagree": 0}}, "PBE0-D3(BJ) against ωB97M-V": {"on_each_member's_sign": {"agree": 7, "disagree": 0}, "on_each_pair's_order": {"agree": 21, "disagree": 0}, "mean_difference": 0.0757, "mean_absolute_difference_as_percent_of_the_mean_size": 5.1, "mean_absolute_difference_in_changes_between_members_as_percent_of_their_mean_size": 12.7}, "r²SCAN-D4 against ωB97M-V": {"on_each_member's_sign": {"agree": 7, "disagree": 0}, "on_each_pair's_order": {"agree": 21, "disagree": 0}, "mean_difference": 0.0, "mean_absolute_difference_as_percent_of_the_mean_size": 7.2, "mean_absolute_difference_in_changes_between_members_as_percent_of_their_mean_size": 17.4}, "B2GP-PLYP-D3(BJ) against ωB97M-V": {"on_each_member's_sign": {"agree": 7, "disagree": 0}, "on_each_pair's_order": {"agree": 21, "disagree": 0}, "mean_difference": 0.0257, "mean_absolute_difference_as_percent_of_the_mean_size": 3.1, "mean_absolute_difference_in_changes_between_members_as_percent_of_their_mean_size": 7.9}, "CCSD(T) against ωB97M-V": {"on_each_member's_sign": {"agree": 7, "disagree": 0}, "on_each_pair's_order": {"agree": 21, "disagree": 0}, "mean_difference": -0.02, "mean_absolute_difference_as_percent_of_the_mean_size": 2.4, "mean_absolute_difference_in_changes_between_members_as_percent_of_their_mean_size": 5.8}}}, {"quantity": "the threshold at 0 K of dissociative ionisation, in eV", "methods_and_checks": ["A threshold is the least energy that an electron has to bring for the parts at rest, with no barrier or resonance calculated, and a negative one means that the step gives out energy. Single points in PySCF, in a triple-zeta basis with diffuse functions (quadruple zeta for CCSD(T)), on ωB97X-D3(BJ) structures, with a shared spin–orbit shift and, unless the value is vertical, zero-point energy. A member may never have been made. Each ion has the lowest form that any start reached. Other isomers weren't searched for, and may lie lower. The check that follows covers only the members that are marked as within it. On 16 measured thresholds of dissociative ionisation (of halomethanes, three hydrides and three carbonyls), ωB97M-V is off by a mean of 0.25 eV (2.1%), which passes the limit of 3% that was set beforehand, as do its trends."], "members": [{"member": "e⁻ + BMeBr2 → BBr2⁺ + CH3 + 2 e⁻", "ωB97M-V": 11.58, "PBE0-D3(BJ)": 11.58, "r²SCAN-D4": 11.36, "B2GP-PLYP-D3(BJ)": 11.46, "CCSD(T)": 11.56}, {"member": "e⁻ + AlMeBr2 → AlBr2⁺ + CH3 + 2 e⁻", "ωB97M-V": 11.07, "PBE0-D3(BJ)": 11.01, "r²SCAN-D4": 10.9, "B2GP-PLYP-D3(BJ)": 10.94, "CCSD(T)": 11.06}, {"member": "e⁻ + GaMeBr2 → GaBr2⁺ + CH3 + 2 e⁻", "ωB97M-V": 10.93, "PBE0-D3(BJ)": 10.86, "r²SCAN-D4": 10.8, "B2GP-PLYP-D3(BJ)": 10.83, "CCSD(T)": 10.95}, {"member": "e⁻ + InMeBr2 → InBr2⁺ + CH3 + 2 e⁻", "ωB97M-V": 10.43, "PBE0-D3(BJ)": 10.33, "r²SCAN-D4": 10.25, "B2GP-PLYP-D3(BJ)": 10.33, "CCSD(T)": 10.43}, {"member": "e⁻ + SiMeBr2 → SiBr2⁺ + CH3 + 2 e⁻", "ωB97M-V": 11.22, "PBE0-D3(BJ)": 11.28, "r²SCAN-D4": 11.12, "B2GP-PLYP-D3(BJ)": 11.19, "CCSD(T)": 11.28}, {"member": "e⁻ + GeMeBr2 → GeBr2⁺ + CH3 + 2 e⁻", "ωB97M-V": 10.92, "PBE0-D3(BJ)": 10.89, "r²SCAN-D4": 10.78, "B2GP-PLYP-D3(BJ)": 10.87, "CCSD(T)": 10.96}, {"member": "e⁻ + SnMeBr2 → SnBr2⁺ + CH3 + 2 e⁻", "ωB97M-V": 10.51, "PBE0-D3(BJ)": 10.42, "r²SCAN-D4": 10.31, "B2GP-PLYP-D3(BJ)": 10.39, "CCSD(T)": 10.51}], "agreement": {"margin": 0.05, "all methods": {"on_each_member's_sign": {"agree": 7, "disagree": 0}, "on_each_pair's_order": {"agree": 20, "disagree": 0, "too_close_to_tell": 1}}, "PBE0-D3(BJ) against ωB97M-V": {"on_each_member's_sign": {"agree": 7, "disagree": 0}, "on_each_pair's_order": {"agree": 20, "disagree": 0, "too_close_to_tell": 1}, "mean_difference": -0.0414, "mean_absolute_difference_as_percent_of_the_mean_size": 0.5, "mean_absolute_difference_in_changes_between_members_as_percent_of_their_mean_size": 13.9}, "r²SCAN-D4 against ωB97M-V": {"on_each_member's_sign": {"agree": 7, "disagree": 0}, "on_each_pair's_order": {"agree": 20, "disagree": 0, "too_close_to_tell": 1}, "mean_difference": -0.163, "mean_absolute_difference_as_percent_of_the_mean_size": 1.5, "mean_absolute_difference_in_changes_between_members_as_percent_of_their_mean_size": 10.8}, "B2GP-PLYP-D3(BJ) against ωB97M-V": {"on_each_member's_sign": {"agree": 7, "disagree": 0}, "on_each_pair's_order": {"agree": 20, "disagree": 0, "too_close_to_tell": 1}, "mean_difference": -0.0929, "mean_absolute_difference_as_percent_of_the_mean_size": 0.8, "mean_absolute_difference_in_changes_between_members_as_percent_of_their_mean_size": 9.2}, "CCSD(T) against ωB97M-V": {"on_each_member's_sign": {"agree": 7, "disagree": 0}, "on_each_pair's_order": {"agree": 20, "disagree": 0, "too_close_to_tell": 1}, "mean_difference": 0.0129, "mean_absolute_difference_as_percent_of_the_mean_size": 0.2, "mean_absolute_difference_in_changes_between_members_as_percent_of_their_mean_size": 7.2}}}, {"quantity": "the threshold at 0 K of dissociative attachment, with the electron on what remains, in eV", "methods_and_checks": ["A threshold is the least energy that an electron has to bring for the parts at rest, with no barrier or resonance calculated, and a negative one means that the step gives out energy. Single points in PySCF, in a triple-zeta basis with diffuse functions (quadruple zeta for CCSD(T)), on ωB97X-D3(BJ) structures, with a shared spin–orbit shift and, unless the value is vertical, zero-point energy. A member may never have been made. Each ion has the lowest form that any start reached. Other isomers weren't searched for, and may lie lower. Thresholds of attachment aren't checked against measurements."], "members": [{"member": "e⁻ + BMeBr2 → BBr2⁻ + CH3", "ωB97M-V": 2.88, "PBE0-D3(BJ)": 2.92, "r²SCAN-D4": 2.73, "B2GP-PLYP-D3(BJ)": 2.89, "CCSD(T)": 2.72}, {"member": "e⁻ + AlMeBr2 → AlBr2⁻ + CH3", "ωB97M-V": 1.0, "PBE0-D3(BJ)": 0.98, "r²SCAN-D4": 0.97, "B2GP-PLYP-D3(BJ)": 1.01, "CCSD(T)": 1.01}, {"member": "e⁻ + GaMeBr2 → GaBr2⁻ + CH3", "ωB97M-V": -0.06, "PBE0-D3(BJ)": -0.03, "r²SCAN-D4": -0.13, "B2GP-PLYP-D3(BJ)": -0.02, "CCSD(T)": -0.01}, {"member": "e⁻ + InMeBr2 → InBr2⁻ + CH3", "ωB97M-V": -0.67, "PBE0-D3(BJ)": -0.71, "r²SCAN-D4": -0.87, "B2GP-PLYP-D3(BJ)": -0.8, "CCSD(T)": -0.75}, {"member": "e⁻ + SiMeBr2 → SiBr2⁻ + CH3", "ωB97M-V": 0.6, "PBE0-D3(BJ)": 0.63, "r²SCAN-D4": 0.54, "B2GP-PLYP-D3(BJ)": 0.62, "CCSD(T)": 0.57}, {"member": "e⁻ + GeMeBr2 → GeBr2⁻ + CH3", "ωB97M-V": -0.33, "PBE0-D3(BJ)": -0.29, "r²SCAN-D4": -0.42, "B2GP-PLYP-D3(BJ)": -0.31, "CCSD(T)": -0.34}, {"member": "e⁻ + SnMeBr2 → SnBr2⁻ + CH3", "ωB97M-V": -0.7, "PBE0-D3(BJ)": -0.7, "r²SCAN-D4": -0.82, "B2GP-PLYP-D3(BJ)": -0.77, "CCSD(T)": -0.75}], "agreement": {"margin": 0.05, "all methods": {"on_each_member's_sign": {"agree": 6, "disagree": 0, "too_close_to_tell": 1}, "on_each_pair's_order": {"agree": 20, "disagree": 0, "too_close_to_tell": 1}}, "PBE0-D3(BJ) against ωB97M-V": {"on_each_member's_sign": {"agree": 6, "disagree": 0, "too_close_to_tell": 1}, "on_each_pair's_order": {"agree": 20, "disagree": 0, "too_close_to_tell": 1}, "mean_difference": 0.0114, "mean_absolute_difference_as_percent_of_the_mean_size": 3.2, "mean_absolute_difference_in_changes_between_members_as_percent_of_their_mean_size": 2.6}, "r²SCAN-D4 against ωB97M-V": {"on_each_member's_sign": {"agree": 7, "disagree": 0}, "on_each_pair's_order": {"agree": 20, "disagree": 0, "too_close_to_tell": 1}, "mean_difference": -0.103, "mean_absolute_difference_as_percent_of_the_mean_size": 11.5, "mean_absolute_difference_in_changes_between_members_as_percent_of_their_mean_size": 4.9}, "B2GP-PLYP-D3(BJ) against ωB97M-V": {"on_each_member's_sign": {"agree": 6, "disagree": 0, "too_close_to_tell": 1}, "on_each_pair's_order": {"agree": 20, "disagree": 0, "too_close_to_tell": 1}, "mean_difference": -0.0143, "mean_absolute_difference_as_percent_of_the_mean_size": 4.8, "mean_absolute_difference_in_changes_between_members_as_percent_of_their_mean_size": 4.7}, "CCSD(T) against ωB97M-V": {"on_each_member's_sign": {"agree": 6, "disagree": 0, "too_close_to_tell": 1}, "on_each_pair's_order": {"agree": 20, "disagree": 0, "too_close_to_tell": 1}, "mean_difference": -0.0386, "mean_absolute_difference_as_percent_of_the_mean_size": 6.2, "mean_absolute_difference_in_changes_between_members_as_percent_of_their_mean_size": 5.7}}}]}